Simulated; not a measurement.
{"formula": "Na(H3PO4)(HSO4)", "space_group": "P2_1", "property": "Seebeck coefficient against doping and temperature", "of": {"carriers": "electrons"}, "method": {"name": "Boltzmann equation at a constant relaxation time, on r²SCAN's bands with spin–orbit coupling and without rVV10", "program": "The DFT code and BoltzTraP2 26.3.1", "known_error": "In our only tests with gaps over 1 eV in r²SCAN, on three oxides and TiCoSb, whose gaps reach 2.2 eV, it fell short of all 14 measured coefficients, typically by a third. Our checks add no k-points between the lines that a note describes, so a value can occasionally be off by several times what they show, above all where many bands cross near an edge, as in a supercell."}, "notes": ["Each mass is that of one parabolic band with as many electrons and the same conductivity or Seebeck coefficient.", "The values without an axis are for grains of all orientations side by side. In so low a symmetry the axes are the conductivity's principal ones, which are found anew at each doping and temperature.", "While one sign of carrier conducts, the coefficient depends on how the relaxation time changes with energy, and not on its length. The second set of values has scattering in proportion to the density of states, which in doped crystals missed measurements by more, nearly always falling short, and sometimes had the wrong sign.", "The highest power factor is sought among the dopings of 10¹⁷ to 10²¹ per cm³ that give the coefficient the carriers' own sign, and leave the Fermi level within 0.5 eV of the gap.", "Doping only moves the Fermi level in the static crystal's bands, which is crude at 10²¹ per cm³. Phonon drag and polarons are left out, and whether the crystal can be so doped or so heated isn't calculated.", "The remaining notes are on the crystal's structure and ground state.", "The gap in r²SCAN+rVV10 is typically 20 to 30% too narrow, by our tests."], "caution": "Some of these results are doubtful; see the notes after them.", "structure": {"cell": {"a": 5.416, "b": 6.71, "c": 8.483, "beta": 96.43}, "sites": [["Na", "2a", 0.0133, 0, 0.4461], ["H", "2a", 0.0884, 0.6398, 0.927], ["H", "2a", 0.1552, 0.5504, 0.2476], ["H", "2a", 0.4325, 0.0427, 0.868], ["H", "2a", 0.4556, 0.516, 0.7761], ["P", "2a", 0.1235, 0.251, 0.8803], ["S", "2a", 0.4588, 0.2676, 0.3613], ["O", "2a", 0.0105, 0.6374, 0.2664], ["O", "2a", 0.0466, 0.7643, 0.9853], ["O", "2a", 0.1799, 0.4596, 0.8286], ["O", "2a", 0.2862, 0.2766, 0.4802], ["O", "2a", 0.2798, 0.7684, 0.5791], ["O", "2a", 0.3622, 0.1361, 0.9429], ["O", "2a", 0.3999, 0.0609, 0.2801], ["O", "2a", 0.3999, 0.4234, 0.2396]], "relaxed_in": "r²SCAN+rVV10", "starting_structure": "a calculated one from the Materials Project"}, "values": {"net_doping_per_cm3": [1e+18, 1e+19, 1e+20, 1e+21], "seebeck_coefficient_microvolt_per_K": {"300 K": [-412, -220, -72, null], "600 K": [-502, -306, -130, null], "900 K": [-555, -358, -172, null]}, "seebeck_coefficient_with_scattering_by_density_of_states_microvolt_per_K": {"300 K": [-368, -180, -49, null], "600 K": [-456, -261, -94, null], "900 K": [-507, -311, -131, null]}, "seebeck_coefficient_by_axis_microvolt_per_K": {"best conducting": {"300 K": [-412, -220, -73, null], "600 K": [-502, -306, -130, null], "900 K": [-555, -358, -173, null]}, "second": {"300 K": [-412, -220, -72, null], "600 K": [-502, -306, -130, null], "900 K": [-555, -358, -172, null]}, "third": {"300 K": [-412, -220, -72, null], "600 K": [-501, -306, -129, null], "900 K": [-554, -357, -172, null]}}, "conductivity_over_relaxation_time_1e18_per_ohm_m_s": {"300 K": [0.053, 0.52, 5.1, null], "600 K": [0.052, 0.51, 5.0, null], "900 K": [0.051, 0.51, 5.0, null]}, "conductivity_over_relaxation_time_by_axis_1e18_per_ohm_m_s": {"best conducting": {"300 K": [0.055, 0.55, 5.4, null], "600 K": [0.054, 0.54, 5.3, null], "900 K": [0.053, 0.53, 5.3, null]}, "second": {"300 K": [0.053, 0.53, 5.1, null], "600 K": [0.052, 0.52, 5.1, null], "900 K": [0.051, 0.51, 5.0, null]}, "third": {"300 K": [0.05, 0.5, 4.8, null], "600 K": [0.049, 0.49, 4.8, null], "900 K": [0.048, 0.48, 4.7, null]}}, "fermi_level_above_the_conduction_band_bottom_eV": {"300 K": [-0.06, 0.01, 0.14, null], "600 K": [-0.17, -0.05, 0.13, null], "900 K": [-0.31, -0.12, 0.1, null]}, "conductivity_mass_in_electron_masses": {"300 K": [0.54, 0.54, 0.55, null], "600 K": [0.55, 0.55, 0.56, null], "900 K": [0.56, 0.56, 0.57, null]}, "seebeck_mass_in_electron_masses": {"300 K": [0.53, 0.53, 0.54, null], "600 K": [0.53, 0.53, 0.54, null], "900 K": [0.54, 0.54, 0.54, null]}, "highest_power_factor_over_relaxation_time_1e10_W_per_m_K2_s": {"300 K": 3.0, "600 K": 8.5, "900 K": 15}, "doping_at_that_power_factor_per_cm3": {"300 K": 3e+19, "600 K": 1e+20, "900 K": 2e+20}, "seebeck_coefficient_at_that_power_factor_microvolt_per_K": {"300 K": -134, "600 K": -132, "900 K": -135}, "gap_of_these_bands_eV": 6.63}, "ground_state": {"method": "r²SCAN+rVV10", "program": "dft", "energy_above_hull_meV_per_atom": 0, "magnetic_order": "none"}, "notes_on_the_results": {"notes": ["The bands have a gap of 6.63 eV, against a gap of 6.63 eV without spin–orbit coupling.", "Within 0.3 eV of their bottom, the conduction bands have minima at Γ (one valley).", "The sums count the calculated bands' states within 1.2 eV of the band edges, with BoltzTraP2's limit on the Fermi function's argument (fd._FD_XMAX) set to 60. For the second set, our script finds the mean squared velocity at each energy in bins of 0.005 meV, on up to eight randomly shifted k-meshes.", "BoltzTraP2 interpolated the bands from 438 k-points that symmetry leaves distinct, and misses further points near the edges by about 1 meV. The crystal's lattice planes lie up to 8.4 Å apart, so each k-point near a band edge was put on a line of 12 across the zone, at right angles to those planes. As a check, the sums were repeated with lines of half as many, and with a Fourier series that is smoother from one line to the next, each time with other random shifts. That changes the given tables of Seebeck coefficients and conductivities by 2% or less, with a coefficient's size taken as at least 86 μV/K and at most 500.", "A null Seebeck coefficient at one doping is where the Fermi level would lie over 0.5 eV beyond the gap, which wasn't calculated."]}, "run_times": {"this_property": ["r²SCAN single point (30 atoms, 36 k-points): 22 s on 4 vCPUs (AMD EPYC).", "r²SCAN single point (30 atoms, 126 k-points): 18 s on 16 vCPUs (AMD EPYC).", "r²SCAN single point with band energies, 2 runs (30 atoms, 36 k-points): 14 s (bands at 21 k-points) and 25 s (bands at 95 k-points) on 16 vCPUs (AMD EPYC).", "r²SCAN+SOC single point with band energies, 3 runs (30 atoms, 36 k-points): from 59 s (bands at 44 k-points) to 83 s (bands at 80 k-points) on 16 vCPUs (Intel Xeon), summing to 3.4 min.", "r²SCAN+SOC single point with band energies, 2 runs (30 atoms, 36 k-points, bands at 155 k-points): 4.5 to 5.2 min each on 16 vCPUs (Intel Xeon).", "BoltzTraP2, band interpolation and Boltzmann transport, 3 runs (30 atoms, 24 bands): from 29 s to 36 s (both of those: 438 irreducible k-points) on 4 vCPUs (AMD EPYC), summing to 1.7 min.", "BoltzTraP2, band interpolation and search for valleys (30 atoms, 24 bands, 134 irreducible k-points): 4 s on 4 vCPUs (AMD EPYC).", "Together these used 3.9 vCPU-hours."]}}